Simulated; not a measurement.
{"formula": "Sn3IrS8", "space_group": "R-3m", "property": "optical response and colour of a metal", "method": {"name": "r²SCAN+rVV10", "program": "dft", "known_error": "In our tests on 21 metals, its reflectance near 633 nm missed the measured one by 4 percentage points in the median, but by 19 to 28 in copper, TiN and AuAl₂, and in an earlier test by 38 in VN."}, "notes": ["The spectrum is that of independent particles, without local fields or spin–orbit coupling. The free electrons' damping isn't calculated, but taken as 0.1 eV. The transitions between bands are smeared by 0.1 eV, and their lifetimes, which would smooth peaks and dips, are left out.", "A reflectance is a flat surface's at normal incidence, and the colour is that of its mirror reflection in daylight. They and ε are means over polarisations. The film is free-standing and has that mean ε, and the sunlight is AM1.5G. The sphere is far smaller than the wavelength, and a value for a range is a mean over photon energy.", "Local fields would change ε most for light polarised perpendicular to its layers.", "The lowest plasmon is taken as the first energy at which ε₁ rises through zero with an ε₂ under 2, or under 5 if that zero is sharp. The strongest peak of energy loss can lie far higher. Over 8 eV ε₁ often grazes zero, so the plasmon can be many eV wide, and another zero could have counted. Its energy hasn't been tested against measurement."], "structure": {"cell": {"a": 7.305, "c": 16.887}, "sites": [["Sn", "9d", 0.5, 0, 0.5], ["Ir", "3b", 0, 0, 0.5], ["S", "6c", 0, 0, 0.2546], ["S", "18h", 0.1552, 0.8448, 0.5795]], "relaxed_in": "r²SCAN+rVV10", "starting_structure": "a calculated one from the Alexandria database"}, "values": {"unscreened_plasma_energy_of_free_electrons_eV": 1.66, "least_unscreened_plasma_energy_over_polarisations_eV": 1.22, "polarisation_of_plasmon_and_onset": "along c", "lowest_plasmon_eV": 19.49, "interband_onset_eV": null, "reflectance_percent": {"450 nm": 30, "550 nm": 25, "633 nm": 25, "650 nm": 25}, "permittivity_at_633_nm": {"ε1": 8.9, "ε2": 1.8}, "interband_ε2": {"0.5 eV": 7.2, "0.75 eV": 2.9, "1 eV": 3.5, "1.25 eV": 2.4, "1.5 eV": 0.77, "2 eV": 1.9, "3 eV": 5.6, "5 eV": 10}, "colour_CIELAB": {"L*": 58, "a*": 2, "b*": -7, "C*": 7}, "sunlight_absorbed_by_an_opaque_piece_percent": 74, "daylight_through_a_10_nm_film_percent": 70, "width_of_hyperbolic_range_eV": 0.29, "absorption_of_a_small_sphere_in_water_um2_per_um3": {"400 to 700 nm": 3.6, "700 to 1350 nm": 4.3}, "mean_interband_ε2_from_800_to_2500_nm": 2.9}, "ground_state": {"method": "r²SCAN+rVV10", "program": "dft", "energy_above_hull_meV_per_atom": 43, "magnetic_order": "none"}, "notes_on_the_results": {"notes": ["The free electrons' plasma energy is 1.66 eV (1.2 across c and 2.3 along c). The plasmon is given for light polarised along c, where the crystal conducts best. That polarisation's ε₁ first rises through zero at 0.99 eV, but with an ε₂ of 3.1 that is too damped to count as a plasmon. With such a loss a zero counts only if its width is under a fifth of its energy, and this one's width is 0.35 eV. The lowest zero that is sharp, or has little loss, is the plasmon at 19.49 eV.", "Up to 8 eV, the mean ε₂ of the transitions between bands has local peaks of 9.7 at 4.4 eV and 11 at 5.2 eV. For light polarised along c, the ε₂ of the transitions between bands is already over 1 at 0.3 eV, the lowest energy that is looked at, so no onset is given. But it falls under 1 higher up. Counting only energies below 5 eV, it stays there longest from 1.43 eV, and that stretch ends at 1.83 eV. A clear window, in which it stays under 1 just above the plasmon, is looked for only where the plasmon lies under 5 eV.", "At 633 nm, depending on the polarisation, it reflects 28% across c and 19% along c, a contrast of 9 points.", "Between 0.5 and 5 eV, a small sphere of it in water absorbs with its most prominent peak at 0.88 eV, where its cross-section for each volume is 12 μm² per μm³ and ε is −2.9 + 2.8i for the polarisation that absorbs most. By 5 eV that cross-section has risen further, to 23. The sphere's plasmon needs ε₁ near −3.5 and a small ε₂.", "From 0.59 eV to 0.88 eV the crystal is hyperbolic: ε₁ is negative for one polarisation and positive for another, and in both larger in size than ε₂. The loss matters least at 0.71 eV, where ε is 5.7 + 3.3i across c and −9.6 + 5.6i along c. Its lower end is set by the positive ε₁, and just beyond it ε is 4.6 + 4.7i across c. Its upper end is set by the negative ε₁, and just beyond it ε is −2.6 + 2.7i along c.", "The remaining notes are on the crystal's structure and ground state.", "The ground state's Fermi level lies about 0.2 eV below a gap of about 1.4 eV, with 1 hole between them for every 12 atoms."]}, "run_times": {"this_property": ["r²SCAN+rVV10 single point with independent-particle optics (12 atoms, 6×6×6 k-mesh, 133 bands, k·p interpolation between the k-points): 67 s on 4 vCPUs (AMD EPYC)."]}}